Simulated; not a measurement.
{"formula": "LaFe9Si4", "space_group": "I4/mcm", "property": "dilute substitutional solute", "of": {"solute": "Ag"}, "method": {"name": "r²SCAN supercell, relaxed in a fixed cell and corrected for its strain", "program": "dft", "known_error": "In pure non-magnetic metals, plain r²SCAN missed 22 measured heats of solution by 0.13 eV on average and up to 0.5, 32 changes of volume by 0.6 Å³ and up to 3.8, with transition metals' the worst, and 18 bindings with a vacancy by 0.07 eV and up to 0.2, and all three heats at saturation were 0.3 to 0.7 eV too high; no compound was checked; no magnet was checked in this functional."}, "notes": ["One atom of Ag took the place of one of Fe or Si or La in a ferromagnetic supercell of 56 atoms that repeats every 8.2 Å, and the atoms were relaxed in the fixed cell. Each of five unlike sites was calculated.", "An element's sites are numbered in the order in which the structure lists them.", "The remaining notes are on the crystal's structure and ground state.", "r²SCAN puts the magnetic metals Cr, Fe and Co too low in energy beside many of their compounds, so one that has been made can seem unstable, most of all where that element is among its competing phases.", "r²SCAN can give a metal moments that are too large, or that the real one lacks, and can choose the wrong order."], "caution": "Some of these results are doubtful; see the notes after them.", "values": {"replaces": "Fe", "site": ["Fe", "16k", 0.0635, 0.2029, 0], "heat_of_solution_from_its_element_eV": 1.01, "chemical_potential_of_the_replaced_atom_for_that_heat_from_its_element_eV": -0.16, "heat_of_solution_at_saturation_eV": 1.13, "change_of_volume_Å3_per_solute_atom": 9.9}, "structure": {"cell": {"a": 8.052, "c": 11.68}, "sites": [["La", "4a", 0, 0, 0.25], ["Fe", "4d", 0, 0.5, 0], ["Fe", "16k", 0.0635, 0.2029, 0], ["Fe", "16l", 0.1148, 0.6148, 0.3219], ["Si", "16l", 0.1786, 0.6786, 0.1201]], "relaxed_in": "r²SCAN", "starting_structure": "a calculated one from the Materials Project"}, "ground_state": {"method": "r²SCAN", "program": "dft", "energy_above_hull_meV_per_atom": 33, "magnetic_order": "ferromagnetic"}, "notes_on_the_results": {"notes": ["Its heat of solution on Fe2 is 1.01 eV, counted from fcc Ag (space group Fm-3m). By these energies the host lies above a mixture of other phases, and so can't grow in equilibrium. The conditions that those would set stand in for its growth, and of them the one that favours the solute most is taken, with a chemical potential, counted from the element at 0 K, of −0.16 eV for Fe, in equilibrium with solid Fe₃Si from our own calculations and solid FeSi from the Materials Project. The heat would be 1.04 eV on Fe3, 1.43 eV on Si, 2.25 eV on Fe1 and 2.63 eV on La, in the growth that favours each. So those differences needn't be site preferences. The Ag prefers the site of Fe2 to that of Si by 0.80 eV where the host is grown poorest in Fe or La, and the site of Fe2 to that of Si by 0.30 eV where it is poorest in Si. At saturation the heat on Fe2 is 1.13 eV, with chemical potentials, counted from the elements at 0 K, of −0.01 eV for Ag and −0.05 eV for Fe, in equilibrium with solid Fe₃Si from our own calculations, solid LaFe₃Si₂ from Alexandria, solid La₁₄Ag₅₁ from the Materials Project and solid La₂AgSi₃ from OQMD. That heat depends on how stable solid Fe₃Si, solid LaFe₃Si₂ and solid La₂AgSi₃ really are, for which only a predicted structure was used. The higher the heat at saturation, the less dissolves. The host lies 33 meV per atom above its competing phases of other formulas, and is taken as level with them for the chemical potentials, which is a convention: setting them by the host and some of those phases could move a heat by many times that much.", "With the Ag on Fe2, relaxing moves the nearest atoms: 6 Fe by up to 0.17 Å outwards; 4 Si by 0.11 Å outwards. The Ag ends 0.15 Å off the site, and as nearest neighbours has 6 Fe at 2.48 to 2.79 Å and 4 Si at 2.65 to 2.73 Å. By the cell's stress and the host's bulk modulus, each atom of Ag would swell the crystal by 9.9 Å³, or 74% of a mean atom's volume. For the fixed cell's strain, 0.03 eV has been taken off its energy there. For a large misfit, larger cells changed the heats by up to 0.2 eV in our three tests, and may change them by more. The Ag has next to no moment. It changes the crystal's net moment by −1.98 μB.", "On Fe3 the Ag would change the volume by +9.1 Å³, has next to no moment, and has 4 Si at 2.43 to 2.72 Å and 6 Fe at 2.63 to 2.82 Å. On Si it would change the volume by +8.5 Å³, has a moment of 0.10 μB along the host's, and has 9 Fe at 2.49 to 2.70 Å and 1 Si at 2.90 Å. On Fe1 it would change the volume by +9.6 Å³, has next to no moment, and has 8 Fe at 2.55 Å and 4 Si at 2.55 Å. On La it would change the volume by −4.6 Å³, ends 0.61 Å off the site, has next to no moment, and has 8 Fe at 2.87 to 3.19 Å and 4 Si at 3.16 Å.", "No site between the atoms was calculated. Each cell was relaxed again after the Ag had been pushed 0.3 Å off its place, so that no symmetry could hold it. That lowered the cell's energy by 0.07 eV for the lone Ag on La, and the results above are for that form. A lower form may still have been missed. Zero-point motion and the entropy of vibrations are left out."]}, "run_times": {"this_property": ["Choice of a supercell: 1 s on 16 vCPUs (AMD EPYC).", "r²SCAN single point, 21 runs (spin-polarised): from 57 s (56 atoms, 32 k-points) to 15 min (56 atoms, 192 k-points) on 16 vCPUs, summing to 76 min.", "r²SCAN relaxation in a fixed cell, 16 runs (56 atoms, 32 k-points, spin-polarised): from 72 s (4 steps) to 5.6 min (6 steps) on 16 vCPUs, summing to 57 min.", "Together these used 35 vCPU-hours.", "Its runs, timed or not, include those on the perfect crystal, but not any shared ones behind its elements' energies and its competing phases."]}}